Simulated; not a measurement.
{"formula": "MnFe6Al3", "space_group": "P2_1/m", "property": "orbital make-up of the electronic states", "method": {"name": "r²SCAN, with Löwdin's projections of the states", "program": "our DFT code", "known_error": "In our tests on 61 crystals, our DFT code and VASP agreed within 0.05 eV on a centre and 1 point on a share nine times in ten, but another choice of orbitals often changes a share by 10 to 60% of itself, and typically moves a centre by 0.1 eV, or by 0.3 for an early metal's d and 0.7 for a metal's p."}, "notes": ["Our DFT code projects the states on free atoms' orbitals, made orthogonal by Löwdin's method, and our own script averages over energy, so counts and shares are approximate.", "A shell's centre is the mean energy of the middle 80% of its filled states, over all its element's atoms, and its marks are the means around their 10% and 90% points. Its count includes its share of the bonds, so a formally empty shell has one too.", "Energies are from the Fermi level, and states are counted down to −12 eV, or −17 for Al 3p. A shell may have gaps between its marks, so its centre is a mean and needn't be a level. Weight in a distant band can pull a mark far out, and the centre too.", "Densities of states are of both spins, and are converged to about 5%, except beside narrow peaks and in dips. Those at the Fermi level are averaged over about 0.1 eV, so beside a steep edge they take in its tail.", "The rest of the states lies in shells that aren't named, such as most elements' outer s, or in no orbital, as between the atoms. Most metals' empty p shells aren't projected on, so their neighbours' counts and shares take in part of that weight.", "The remaining notes are on the crystal's structure and ground state.", "r²SCAN puts the magnetic metals Cr, Fe and Co too low in energy beside many of their compounds, so one that has been made can seem unstable, most of all where that element is among its competing phases.", "r²SCAN can give a metal moments that are too large, or that the real one lacks, and can choose the wrong order."], "caution": "The crystal's structure or ground state is in some doubt; see the notes after the results.", "structure": {"cell": {"a": 6.276, "b": 4.028, "c": 10.891, "beta": 114.41}, "sites": [["Mn", "2e", -0.0262, 0.25, 0.4152], ["Fe", "2e", 0.0843, 0.25, 0.739], ["Fe", "2e", 0.2971, 0.25, 0.3277], ["Fe", "2e", 0.5016, 0.25, 0.9395], ["Fe", "2e", 0.6979, 0.25, 0.5408], ["Fe", "2e", 0.7659, 0.25, 0.8197], ["Fe", "2e", 0.9, 0.25, 0.136], ["Al", "2e", 0.1709, 0.25, 0.0144], ["Al", "2e", 0.3659, 0.25, 0.6135], ["Al", "2e", 0.5789, 0.25, 0.2119]], "relaxed_in": "r²SCAN", "starting_structure": "a calculated one from the Alexandria database"}, "values": {"filled_shells": {"Mn 3d": {"electrons_per_atom": 5.8, "centre_eV": -2.27, "lower_mark_eV": -4.3, "upper_mark_eV": -0.7}, "Fe 3d": {"electrons_per_atom": 6.8, "centre_eV": -2.49, "lower_mark_eV": -4.5, "upper_mark_eV": -0.9}, "Al 3p": {"electrons_per_atom": 2.6, "centre_eV": -3.93, "lower_mark_eV": -7.4, "upper_mark_eV": -1.1}}, "states_at_the_fermi_level_per_eV_per_atom": 0.49, "mean_states_per_eV_per_atom_in_ranges_from_the_fermi_level": {"−1.5 to 0 eV": 0.97, "−0.3 to 0 eV": 0.54, "0 to 0.3 eV": 0.45, "0 to 1.5 eV": 0.55}, "shares_at_the_fermi_level_percent": {"Fe 3d": 62, "Al 3p": 14, "Mn 3d": 12, "the rest": 12}, "states_at_the_fermi_level_per_eV_per_atom_of_its_element": {"Mn 3d": 0.57, "Fe 3d": 0.51, "Al 3p": 0.23}}, "ground_state": {"method": "r²SCAN", "program": "our DFT code", "energy_above_hull_meV_per_atom": 69, "magnetic_order": "ferromagnetic"}, "notes_on_the_results": {"notes": ["Within 1.5 eV of the Fermi level the density of states, per eV and atom and averaged over about 0.1 eV, is highest (1.52) at −1.30 eV. Within 1.5 eV of the Fermi level it is lowest (0.43) at +0.10 eV.", "The remaining notes are on the crystal's structure and ground state.", "The crystal's relaxation moved far from the starting structure."]}, "run_times": {"this_property": ["Our DFT code, r²SCAN single point with density of states (20 atoms, 216 k-points, 1,232-point k-mesh for the density of states, spin-polarised): 3.2 min on 16 vCPUs (AMD EPYC)."]}}